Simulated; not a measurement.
{"formula": "MgMn4O8", "space_group": "R-3m", "property": "band gap", "method": {"name": "HSE06, without phonons or spin–orbit coupling", "program": "dft", "known_error": "In our tests on 44 magnetic insulators of 3d metals, HSE06 missed the measured gap, mostly an edge of absorption, by 0.7 eV on average, and was usually too wide."}, "notes": ["Whether the gap is direct is judged in the zone of the magnetic cell, which is twice as large as the crystal's primitive cell and folds its bands.", "HSE06 can hold up moments and open a false gap in a compound that is really a metal, as many with one d electron or a mixed valence are.", "The remaining notes are on the crystal's structure and ground state.", "r²SCAN+U can choose the wrong magnetic order, or give one to a crystal that really has none."], "caution": "The crystal's structure or ground state is in some doubt; see the notes after the results.", "structure": {"cell": {"a": 5.853, "c": 14.742}, "sites": [["Mg", "3a", 0, 0, 0], ["Mn", "3b", 0, 0, 0.5], ["Mn", "9d", 0.5, 0, 0.5], ["O", "6c", 0, 0, 0.2323], ["O", "18h", 0.1499, 0.8501, 0.097]], "relaxed_in": "r²SCAN+U (U = 1.7 eV on Mn)", "starting_structure": "a calculated one from the Alexandria database"}, "values": {"band_gap_eV": 1.41, "gap_type": "indirect, but nearly direct", "least_direct_gap_eV": 1.43, "sizes_of_the_largest_moments_within_atomic_spheres_μB": {"Mn": 4.17}}, "ground_state": {"method": "r²SCAN+U", "program": "dft", "energy_above_hull_meV_per_atom": 78, "band_gap_eV": 0.39, "magnetic_order": "antiferromagnetic", "kind_of_order_is_decided_in_this_method": false}, "notes_on_the_results": {"notes": ["The remaining notes are on the crystal's structure and ground state.", "Another structure of this formula, one from the Materials Project in space group R-3m too but with its atoms arranged differently, lies 26 meV per atom below the crystal.", "The magnetic order is undecided, since the lowest states are too close to rank with confidence.", "The gap depends on the order: in r²SCAN+U and on the same k-points, another state, with a net moment of 4.0 μB per formula unit, has a gap that is 0.16 eV narrower."]}, "run_times": {"this_property": ["HSE06 single point with band energies (26 atoms, 36 k-points, bands at 5 k-points, spin-polarised): 59 s on 16 vCPUs (AMD EPYC)."]}}